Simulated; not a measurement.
{"formula": "BaLaAgSeS2", "space_group": "Cmcm", "property": "effective masses", "method": {"name": "r²SCAN+rVV10 without spin–orbit coupling or phonons, as the bare bands' conductivity masses, averaged over each edge's carriers at 300 K", "program": "The DFT code and BoltzTraP2 26.3.1", "known_error": "In our tests against HSE06 with spin–orbit coupling, r²SCAN's mean masses were 8% off for the electrons of 12 semiconductors and 13% off for the holes of nine, which were mostly too light."}, "notes": ["A carrier's mass is the harmonic mean over directions.", "The distance to the next band is the least at one k-point, among the states within 0.1 eV of the edge.", "Coordinates of k are in the reciprocal axes of the conventional cell.", "The remaining notes are on the crystal's structure and ground state.", "r²SCAN+rVV10 puts Cu's and Ag's filled d levels too high, so such a compound's gap is typically 0.6 to 1.1 eV too narrow, and can close."], "structure": {"cell": {"a": 4.264, "b": 13.93, "c": 11.003}, "sites": [["Ag", "4c", 0, 0.4732, 0.25], ["Ba", "4c", 0, 0.759, 0.25], ["La", "4a", 0, 0, 0], ["Se", "4c", 0, 0.0873, 0.25], ["S", "8f", 0, 0.3659, 0.0652]], "relaxed_in": "r²SCAN+rVV10", "starting_structure": "a calculated one from the Open Quantum Materials Database"}, "values": {"electron_mass_mₑ": 0.9, "electron_masses_by_direction_mₑ": {"along a": 0.54, "along c": 1.2, "along b": 1.5}, "electron_density_of_states_mass_mₑ": 1.0, "effective_density_of_conduction_states_at_300_K_per_cm3": 2.6e+19, "conduction_bottom_at": "zone-boundary point k = (0, 1, 0)", "distance_to_the_next_conduction_band_eV": 0.23, "hole_mass_mₑ": 1.0, "hole_masses_by_direction_mₑ": {"along a": 0.62, "along c": 1.2, "along b": 2.0}, "hole_density_of_states_mass_mₑ": 1.1, "effective_density_of_valence_states_at_300_K_per_cm3": 3e+19, "valence_top_at": "Γ", "distance_to_the_next_valence_band_eV": 0.0}, "ground_state": {"method": "r²SCAN+rVV10", "program": "dft", "energy_above_hull_meV_per_atom": 22, "magnetic_order": "none"}, "run_times": {"this_property": ["r²SCAN+rVV10 single point with band energies, 6 runs (12 atoms, 40 k-points): from 7 s (bands at 42 k-points) to 52 s (bands at 249 k-points) on 16 vCPUs, summing to 2.3 min.", "BoltzTraP2, band interpolation and Boltzmann transport (12 atoms, 6 bands, 443 irreducible k-points): 10 s on 4 vCPUs (AMD EPYC).", "Together these used 38 vCPU-minutes."]}}